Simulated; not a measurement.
{"formula": "C12H12BBrCdN8", "space_group": "P4/n", "property": "effective masses", "method": {"name": "r²SCAN+rVV10 without spin–orbit coupling or phonons, as the bare bands' conductivity masses, averaged over each edge's carriers at 300 K", "program": "The DFT code and BoltzTraP2 26.3.1", "known_error": "We have no test on bands as narrow as its holes', whose masses depend strongly on the functional, and whose real carriers often hop as small polarons, while in our tests the electrons' masses of 12 semiconductors were 8% off HSE06's."}, "notes": ["A carrier's mass is the harmonic mean over directions.", "The distance to the next band is the least at one k-point, among the states within 0.1 eV of the edge.", "A density-of-states mass gives the effective density of states at 300 K, and can lie under the conductivity mass where a band isn't parabolic.", "Spin–orbit coupling splits a degenerate valence top, and can make the holes' density-of-states mass lighter.", "The remaining notes are on the crystal's structure and ground state.", "The gap in r²SCAN+rVV10 is typically 20 to 30% too narrow, by our tests."], "caution": "The crystal's structure or ground state is in some doubt; see the notes after the results.", "values": {"electron_mass_mₑ": 2.8, "electron_masses_by_direction_mₑ": {"in the ab plane": 2.5, "along c": 3.7}, "electron_density_of_states_mass_mₑ": 2.5, "effective_density_of_conduction_states_at_300_K_per_cm3": 9.7e+19, "conduction_bottom_at": "Γ", "distance_to_the_next_conduction_band_eV": 0.03, "hole_mass_mₑ": 7.1, "hole_masses_by_direction_mₑ": {"in the ab plane": 32, "along c": 2.8}, "hole_density_of_states_mass_mₑ": 11, "effective_density_of_valence_states_at_300_K_per_cm3": 9.5e+20, "valence_top_at": "A", "distance_to_the_next_valence_band_eV": 0.0}, "structure": {"origin_choice": 2, "cell": {"a": 11.219, "c": 5.869}, "sites": [["Cd", "2c", 0.25, 0.25, 0.3049], ["B", "2a", 0.25, 0.75, 0], ["C", "8g", 0.0143, 0.6436, 0.6068], ["C", "8g", 0.0312, 0.7824, 0.8582], ["C", "8g", 0.1283, 0.6389, 0.6879], ["N", "8g", 0.0455, 0.266, 0.2853], ["N", "8g", 0.1389, 0.7277, 0.8496], ["H", "8g", 0.0106, 0.8551, 0.9715], ["H", "8g", 0.0283, 0.4084, 0.5243], ["H", "8g", 0.0818, 0.7978, 0.3552], ["Br", "2c", 0.25, 0.25, 0.7854]], "relaxed_in": "r²SCAN+rVV10", "starting_structure": "a measured one from the Crystallography Open Database"}, "ground_state": {"method": "r²SCAN+rVV10", "program": "dft", "energy_above_hull_meV_per_atom": 166, "magnetic_order": "none"}, "notes_on_the_results": {"notes": ["Two bands meet at the valence top, to within 5 meV.", "The remaining notes are on the crystal's structure and ground state.", "Its volume ends 9% smaller and its cell's c ends 12% shorter than in the measured structure from which it began.", "The crystal's strongest bonds, judged by their lengths, formed layers before its relaxation, and now form a three-dimensional network."]}, "run_times": {"this_property": ["r²SCAN+rVV10 single point with band energies, 5 runs (70 atoms, 12 k-points): from 14 s (bands at 15 k-points) to 2.0 min (bands at 255 k-points) on 16 vCPUs (AMD EPYC), summing to 5.8 min.", "BoltzTraP2, band interpolation and Boltzmann transport (70 atoms, 20 bands, 346 irreducible k-points): 5 s on 4 vCPUs (AMD EPYC).", "Together these used 93 vCPU-minutes."]}}